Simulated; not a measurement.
{"formula": "LiNiPO4", "space_group": "Pnma", "property": "the optical frequencies, with the atoms that move in each", "method": {"name": "lattice dynamics at Γ, starting from the crystal as relaxed in BEEF-vdW", "program": "VASP 6.6.1", "run_in": "BEEF-vdW", "as_run": ["VASP calculated the vibrations at Γ from displacements in BEEF-vdW, for the relaxed crystal, in its magnetic order."], "in_general": "The harmonic frequencies at the zone centre of the primitive cell are calculated in the ground state's own method and magnetic order, for a metal or an insulator. They leave out the longitudinal shift, anharmonicity and the rest of the zone, so they can't show that a crystal is stable. Against 15 or more crystals' measurements, r²SCAN's and HSE06's highest frequency was typically 2 or 3% off, more if soft. Our DFT code gives the force constants, or VASP the forces on displaced atoms, from which our own scripts take them. The scripts impose the crystal's symmetry and the acoustic sum rule, and find the modes."}, "notes": ["VASP calculated the vibrations at Γ from displacements in BEEF-vdW, for the relaxed crystal, in its magnetic order."], "values": {"lowest_optical_vibration_at_Γ_in_cm⁻¹": 105, "highest_vibration_at_Γ_without_the_longitudinal_shift_in_cm⁻¹": 1073}, "structure": {"cell": {"a": 10.169, "b": 5.943, "c": 4.728}, "sites": [["Li", "4a", 0, 0, 0], ["Ni", "4c", 0.2245, 0.25, 0.4858], ["P", "4c", 0.4064, 0.25, 0.9175], ["O", "4c", 0.0482, 0.25, 0.7049], ["O", "4c", 0.4027, 0.25, 0.2411], ["O", "8d", 0.1648, 0.5432, 0.2764]], "relaxed_in": "BEEF-vdW", "starting_structure": "a measured one from the Crystallography Open Database"}, "notes_on_the_results": {"notes": ["Optical vibrations at Γ in cm⁻¹, each with the element that has the largest share of its kinetic energy: 105 (56% Ni), 113 (63% Ni), 119 (44% O), 144 (52% O), 156 (74% Ni), 161 (69% Ni), 170 (61% O), 171 (46% O), 175 (45% Ni), 179 (85% Ni), 181 (86% Ni), 182 (59% Ni), 185 (68% Li), 186 (85% O), 189 (89% Li), 195 (52% Li), 199 (39% O), 217 (46% O), 220 (45% Li), 223 (74% Li), 232 (65% O), 232 (56% O), 237 (89% O), 237 (32% Li), 240 (65% O), 241 (52% O), 244 (40% Li), 258 (44% O), 265 (64% O), 279 (39% Li), 283 (91% O), 283 (52% Ni), 287 (70% Li), 292 (56% Li), 295 (81% O), 296 (95% O), 297 (95% O), 321 (86% O), 327 (93% O), 338 (55% O), 340 (51% Li), 393 (99% O), 407 (99% O), 422 (55% O), 422 (68% O), 431 (56% Li), 432 (97% O), 435 (55% O), 441 (98% O), 467 (94% O), 472 (79% Li), 485 (75% Li), 485 (98% O), 513 (66% O), 515 (65% O), 536 (65% O), 541 (78% O), 542 (79% O), 555 (82% O), 555 (83% O), 556 (79% O), 599 (77% O), 600 (65% O), 610 (78% O), 610 (68% O), 876 (97% O), 877 (98% O), 880 (97% O), 881 (97% O), 882 (59% O), 889 (57% O), 896 (57% O), 903 (56% O), 946 (59% O), 952 (59% O), 960 (61% O), 1017 (57% O), 1019 (58% O), 1034 (57% O), 1041 (55% O), 1073 (56% O). In a polar crystal these are the transverse frequencies.", "Each element's frequency in cm⁻¹, if one of its atoms moved in every primitive cell, all in step, with the other atoms held, as a root mean square over sites and directions: Li 342, Ni 205, P 695 and O 560. The root mean square of all the frequencies at Γ, with the three acoustic ones as zero, is 521 cm⁻¹."]}, "run_times": {"this_calculation": ["VASP, BEEF-vdW forces in one displaced cell for Γ phonons, 28 runs (28 atoms, 60 k-points, spin-polarised): 6.8 to 22 min each on 16 vCPUs, summing to 7.0 h."]}}